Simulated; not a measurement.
{"formula": "SrNi2As2", "space_group": "I4/mmm", "property": "surface energy and work function", "of": {"face": "(0 0 1)", "terminations": ["Sr, with As at 1.60 Å beneath it as cut", "As, with 2 Ni at 1.14 Å beneath it as cut"]}, "method": {"name": "r²SCAN on a slab", "program": "dft", "known_error": "In our r²SCAN tests, work functions were 0.2 eV too low on average and up to 0.7 (37 faces of 16 crystals), and five elements' mean surface energies within 21% of measurement; compounds' are untested."}, "notes": ["The surface stress is rough: in our test on one face of a metal, it went from 0.8 to 1.9 N/m with the mesh and the thickness.", "The cut breaks 24.0 Sr–As (3.30 Å) bonds per nm², for the two new faces together.", "The slab's two sides differ, so its energy and stress are their means, and any pair of numbers is in the order of the terminations.", "The slab is bare and stoichiometric. A learned potential (PET-OMat) chose its cut and starting positions, from which r²SCAN relaxed it, with its middle held. A reconstruction may have been missed, and no other thickness was tried."], "values": {"mean_surface_energy_J_per_m2": 0.86, "work_function_eV": [2.91, 4.79], "mean_tensile_surface_stress_averaged_over_directions_N_per_m": 0.4, "outer_atoms_move_out_from_slab_middle_A": [{"Sr": -0.32}, {"As": -0.07}]}, "structure": {"cell": {"a": 4.082, "c": 10.959}, "sites": [["Sr", "2a", 0, 0, 0], ["Ni", "4d", 0, 0.5, 0.25], ["As", "4e", 0, 0, 0.3543]], "relaxed_in": "r²SCAN", "starting_structure": "a calculated one from the Materials Project", "slab": {"atoms": 30, "thickness_A": 16.4, "surface_cell": {"a": 4.08, "b": 8.16, "gamma": 90.0}}}, "ground_state": {"method": "r²SCAN", "program": "dft", "energy_above_hull_meV_per_atom": 0, "magnetic_order": "none"}, "notes_on_the_results": {"notes": ["Relaxing doubles the face's cell.", "Another cut of this face gives 0.86 J/m²."]}, "run_times": {"this_property": ["The learned potential PET-OMat, first guess at the structure, which DFT may not use (5 atoms): 8 s on 4 vCPUs (Intel Xeon).", "The learned potential PET-OMat, screening and relaxations of candidate slabs, 3 runs (at most 112 atoms): from 39 s (1 face) to 2.0 min (12 faces) on 16 vCPUs, summing to 3.4 min.", "r²SCAN relaxation in a fixed cell, 4 runs (cell with vacuum): from 33 s (20 atoms, 81 k-points, 5 steps) to 79 s (30 atoms, 45 k-points, 5 steps) on 16 vCPUs (AMD EPYC), summing to 3.9 min.", "r²SCAN single point, 5 runs: from 30 s (10 atoms, 1,176 k-points) to 99 s (30 atoms, 98 k-points, cell with vacuum) on 16 vCPUs (AMD EPYC), summing to 5.2 min.", "r²SCAN single point, 2 runs (5 atoms): 59 s (3,332 k-points) and 78 s (2,352 k-points) on 4 vCPUs (AMD EPYC).", "Together these used 3.5 vCPU-hours.", "These runs were for 4 cuts of its faces together."]}}